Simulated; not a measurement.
{"formula": "Ti2GeC", "space_group": "P6_3/mmc", "property": "a first look at the mean thermal expansion and, from orthorhombic up, each axis's", "method": {"name": "quasi-harmonic phonons in a learned potential, starting from the crystal as relaxed in r²SCAN", "program": "the learned potential PET-OMAD", "settings": {"potential": "PET-OMAD"}, "run_in": "PET-OMAD", "by_quantity": ["bulk modulus: PET-OMAD, Reuss's bound at 300 K, on a structure that the potential relaxed and DFT didn't", "Grüneisen parameter: PET-OMAD, quasi-harmonic to first order, on a structure that the potential relaxed and DFT didn't, at 300 K", "heat capacity: PET-OMAD, quasi-harmonic to first order, at constant pressure, on a structure that the potential relaxed and DFT didn't, at 300 K", "linear thermal expansion: PET-OMAD, quasi-harmonic to first order, on a structure that the potential relaxed and DFT didn't, at 300 K; a mean over directions", "mean linear thermal expansion: PET-OMAD, quasi-harmonic to first order, on a structure that the potential relaxed and DFT didn't; a mean over directions"], "in_general": "The potential, not DFT, relaxes the crystal, whose phonons are calculated with it pulled and pushed. Grüneisen's relation gives the expansion, at the volume of 0 K. A potential's phonons can change erratically with strain. Which axis expands most is often wrong. The potential gives the forces and stresses. Our own scripts relax the crystal and take its compliance and force constants by finite differences, phonopy interpolates those, and the scripts sum over the modes.", "caveats": ["The phonons are on a dense mesh, with the crystal pulled and pushed a little. The axes are those of its cell in P6_3/mmc, with a = 3.05 and c = 12.88 Å. The values along them are very unsure: the length of our pulls alone can part two equivalent directions by 10 × 10⁻⁶/K, as it did when hcp Zr was treated as orthorhombic.", "In our test PET-OMAD ranked the axes rightly for only 11 of 22 crystals. It leaves out electrons, spins, defects, melting and other changes of phase, and any anharmonicity beyond the modes' shift with strain.", "This first-order formula was chosen here over the full quasi-harmonic one because it matched measured expansions better, and this crystal may have been among those compared."]}, "notes": ["Thermal expansion, quasi-harmonic to first order, in the learned potential PET-OMAD, which learned PBEsol. The potential itself relaxed the crystal, to 13.00 Å³ per atom, and every value here is for that structure, which DFT didn't relax. The phonons are on a dense mesh, with the crystal pulled and pushed a little. The axes are those of its cell in P6_3/mmc, with a = 3.05 and c = 12.88 Å. The values along them are very unsure: the length of our pulls alone can part two equivalent directions by 10 × 10⁻⁶/K, as it did when hcp Zr was treated as orthorhombic. In our test PET-OMAD ranked the axes rightly for only 11 of 22 crystals. It leaves out electrons, spins, defects, melting and other changes of phase, and any anharmonicity beyond the modes' shift with strain."], "values": {"mean_linear_thermal_expansion_at_300_K_by_a_learned_potential_in_10⁻⁶/K": 7.9, "mean_linear_thermal_expansion_from_300_to_1000_K_by_a_learned_potential_in_10⁻⁶/K": 9.0, "mean_Grüneisen_parameter_at_300_K_by_a_learned_potential": 1.41, "thermal_pressure_coefficient_at_300_K_by_a_learned_potential_in_MPa/K": 3.56, "Reuss_bulk_modulus_at_300_K_by_a_learned_potential_in_GPa": "149.1 (and 153.7 at 0 K without vibrations)", "heat_capacity_at_constant_pressure_at_300_K_by_a_learned_potential_in_J/(K·mol_of_atoms)": 20.1, "thermal_expansion_along_a_at_300_K_by_a_learned_potential_in_10⁻⁶/K": 8.4, "thermal_expansion_along_b_at_300_K_by_a_learned_potential_in_10⁻⁶/K": 8.4, "thermal_expansion_along_c_at_300_K_by_a_learned_potential_in_10⁻⁶/K": 6.7}, "structure": {"cell": {"a": 3.084, "c": 12.912}, "sites": [["Ti", "4f", "1/3", "2/3", 0.5893], ["Ge", "2c", "1/3", "2/3", 0.25], ["C", "2a", 0, 0, 0]], "relaxed_in": "r²SCAN", "starting_structure": "a calculated one from the Materials Project"}, "notes_on_the_results": {"notes": ["At 300 K the mean linear coefficient is 7.9 × 10⁻⁶/K: 8.4 across c and 6.7 along c. The mean coefficient is 3.6 at 100 K, 6.5 at 200 K, 8.5 at 400 K, 8.9 at 500 K, 9.2 at 700 K, 9.4 at 1000 K and 9.5 at 1300 K, and averages 9.0 from 300 to 1000 K. The modes and the stiffness are kept as at 0 K, so a real crystal's coefficient usually rises further when hot.", "At 300 K the coefficient is the mean Grüneisen parameter, 1.41, times the heat capacity, 2.52 J/(K cm³), over three times the bulk modulus, 151.0 GPa by Reuss's bound, all at the volume that zero-point motion gives at 0 K. The first two multiply to the thermal pressure coefficient, by which the pressure rises at fixed volume: 3.56 MPa/K.", "The lowest third of the modes, at 150 cm⁻¹ on average and with 67% of their kinetic energy on Ge, have a Grüneisen parameter of 1.52, and add 3.4 × 10⁻⁶/K to the mean coefficient. For the middle third (277 cm⁻¹, 91% on Ti) those are 1.40 and 2.8, and for the highest (556 cm⁻¹, 70% on C) 1.22 and 1.6.", "If the cell were held, the thermal pressure would grow by 3.64 across c and 3.38 along c, in MPa/K. The compliances that turn that into strain, at the volume of 0 K, are S₁₁ + S₁₂ = 3.26, S₁₃ = −1.03 and S₃₃ = 4.21 per TPa.", "Zero-point motion changes the static crystal's volume by +0.64%, and warming to 300 K by a further +0.42%. That takes the bulk modulus from the static crystal's 153.7 GPa to 149.1. The heat capacity at 300 K is 19.9 J/(K·mol of atoms) at constant volume, and 20.1 at constant pressure."]}, "run_times": {"this_calculation": ["The learned potential PET-OMAD, relaxation (8 atoms): 12 s on 4 vCPUs (AMD EPYC).", "The learned potential PET-OMAD, relaxation, and quasi-harmonic phonons in supercells (8-atom unit cell): 1.7 min on 4 vCPUs (AMD EPYC).", "Together these used 7.5 vCPU-minutes."]}}